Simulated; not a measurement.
{"title": "The resistivity that dilute Cu adds to Al", "method": "Plane-wave PAW DFT in our DFT code, at 570 eV with a Fermi–Dirac smearing of 0.1 eV. In a small cell of 64 sites, r²SCAN relaxed each defect from one or more shaken starts with no symmetry, and the lowest end was searched for lower electronic and magnetic states in each functional but LAK, which is run without spin, and only where r²SCAN finds no moment. A moment that gains under 0.01 eV is dropped. That form, and up to two within 0.2 eV of it, were then relaxed with their symmetry held in a large cell of 216 sites at the crystal's own lattice, which chose between them. The resistivity is that of a lone defect in the infinite metal, to all orders in the large cell's self-consistent potential (on 4×4×4 k-points), and is averaged over its equivalent sites and orientations. One at.% is one defect for each 100 of the crystal's atoms. PBEsol, RPBE and LAK take the same structure, scaled to their own volume of the crystal. It's the cold, dilute limit, with no phonons, clusters or Kondo effect, and with no spin–orbit coupling unless that is named.", "our tests": "In our r²SCAN tests on about ten symmetric defects in six good metals, a denser mesh or a smearing of 0.04 eV changed the resistivity by at most 2%, and a cell of half the size by at most 4% (or 5% for one very weak scatterer). On 28 impurities' places, about twice as many fresh starts of the same kinds found nothing lower by more than about 0.01 eV, but other kinds of start often did. The functionals' spread is no bound on the error. Where H, B, C, N, O, F, P, S, Cl or Ar stands for a host atom, it was also searched from farther off that site. That found a lower form or pair at about one site in five, as their records say. Other guests had that search only in a few roomy hosts. About 600 of the searched sites also had a wider search in VASP, which led to a still lower form or pair at about 4% of them, so some of the rest probably have one too.", "lab check": "This method passed its lab check on elemental metals. The main method differed from the measured residual resistivities of 67 solutes and vacancies, in 12 elemental metals, by 30% on average, where our limit for passing is 35%. The 6 vacancies were off by a factor of 1.6 on average (5 too high), and the 12 solutes in cobalt by a factor of 1.6 on average (11 too low). The worst was a magnetic solute, too low by a factor of 4.9 in r²SCAN, but within a quarter in three other functionals. The main method differed from 6 less certain values, among them Ru's only two, by a factor of 2.3 on average. We found no measurement for Rh, Ir or a compound.", "host": {"formula": "Al", "structure": "fcc", "space group": "Fm-3m (225)", "a, b and c in r²SCAN, Å": [3.995, 3.995, 3.995]}, "defects": [{"defect": "Cu on the Al site", "the added resistivity in the dilute limit, in µΩ·cm per at.%, as a mean over directions": {"r²SCAN": 0.852, "PBEsol": 0.726, "RPBE": 0.689, "LAK": 0.858}, "the methods' range, as % of their mean": 22, "that resistivity from the small cell, in r²SCAN": {"relaxed": 0.867, "with the host's atoms left on their sites": 0.962}, "the relaxed defect, in r²SCAN": {"nearest atoms' distances from it, Å (and those of their sites in the perfect crystal)": ["12 Al at 2.79 (2.83)"], "largest move of a host atom, Å": 0.04, "swelling of the crystal at a fixed number of sites, Å³, from the stress": -5.6}, "search": {"starts": 1}}], "series": ["The resistivity of Cu in place of an atom in conductors for wiring", "The resistivity of foreign atoms on the Al site of Al"], "structures, in r²SCAN": {"crystal": {"primitive vectors, Å": [[0.0, 1.9977, 1.9977], [1.9977, 0.0, 1.9977], [1.9977, 1.9977, 0.0]], "atoms, Å": ["Al 0 0 0"], "supercell, in primitive vectors": [[6, 0, 0], [0, 6, 0], [0, 0, 6]]}, "Cu on the Al site": {"place in the crystal, Å": [0.0, 0.0, 0.0], "nearest atoms, from there": ["Cu 0 0 0", "Al 1.97 1.97 0", "Al -1.97 -1.97 0", "Al 1.97 0 1.97", "Al 0 -1.97 1.97", "Al -1.97 0 -1.97", "Al 0 1.97 -1.97", "Al 0 1.97 1.97", "Al -1.97 0 1.97", "Al -1.97 1.97 0", "Al 0 -1.97 -1.97", "Al 1.97 0 -1.97", "Al 1.97 -1.97 0", "Al 0 0 4.002", "Al 0 4.002 0", "Al -4.002 0 0", "Al 4.002 0 0", "Al 0 -4.002 0", "Al 0 0 -4.002"]}}, "run_times": ["r²SCAN relaxation of the perfect crystal in our DFT code (1 atoms): 3 s on 8 vCPUs (AMD EPYC).", "r²SCAN relaxations from several starts, without symmetry, in our DFT code (64 atoms): 85 s on 16 vCPUs (AMD EPYC).", "r²SCAN search for lower electronic states in our DFT code (64 atoms): 43 s on 16 vCPUs (AMD EPYC).", "PBEsol stresses of the perfect crystal, for its volume, in our DFT code (1 atoms): 5 s on 8 vCPUs (AMD EPYC).", "PBEsol search for lower electronic states in our DFT code (64 atoms): 31 s on 16 vCPUs (AMD EPYC).", "RPBE stresses of the perfect crystal, for its volume, in our DFT code (1 atoms): 6 s on 8 vCPUs (AMD EPYC).", "RPBE search for lower electronic states in our DFT code (64 atoms): 31 s on 16 vCPUs (AMD EPYC).", "r²SCAN relaxation in our DFT code (216 atoms): 28 s on 16 vCPUs (AMD EPYC).", "r²SCAN residual resistivity in our DFT code, 3 runs (64 to 216 atoms): 19 to 151 s each on 16 vCPUs (AMD EPYC).", "PBEsol residual resistivity in our DFT code (216 atoms): 126 s on 16 vCPUs (AMD EPYC).", "RPBE residual resistivity in our DFT code (216 atoms): 112 s on 16 vCPUs (AMD EPYC).", "LAK stresses of the perfect crystal, for its volume, in our DFT code (1 atoms): 6 s on 8 vCPUs (AMD EPYC).", "LAK residual resistivity in our DFT code (216 atoms): 119 s on 16 vCPUs (AMD EPYC).", "r²SCAN single point on the perfect supercell in our DFT code, 2 runs (64 to 216 atoms): 6 to 13 s each on 16 vCPUs (AMD EPYC).", "PBEsol single point on the perfect supercell in our DFT code (216 atoms): 13 s on 16 vCPUs (AMD EPYC).", "RPBE single point on the perfect supercell in our DFT code (216 atoms): 14 s on 16 vCPUs (AMD EPYC).", "r²SCAN stresses of the perfect crystal, for its volume, in our DFT code (1 atoms): 4 s on 8 vCPUs (AMD EPYC)."]}